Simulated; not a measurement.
{"material": "amorphous Si₅₉Al₂₈La₁₃ oxynitride with 26% N", "family": "silicate glasses and oxynitrides", "design": {"base": "Si", "second": "Al", "second_percent": 28, "third": "La", "third_percent": 13, "fourth": null, "fourth_percent": 0, "nitrogen": 26}, "nominal_atomic_percent": {"Al": 10.82, "La": 5.02, "N": 15.96, "O": 45.41, "Si": 22.79}, "method": "One cell of this glass, which learned potentials quenched from the melt and DFT then relaxed. One cell's values scatter about the glass's. Springs kept the hot anions from pairing. So fast a quench leaves more disorder than a real glass has, and the composition may really crystallise or unmix. VASP then calculated the cells in r²SCAN+rVV10 at one k-point, without spin. A cell counts as relaxed if no force is over 0.15 eV/Å. A learned potential proposes how the ions follow a strain or a field, and directions in which it slides are pinned. That can leave one cell's modulus a fifth too high. The moduli are Voigt's averages, an upper bound. Neighbours are counted within 1.32 times the cation's usual distance to its three nearest anions, and their means are over the cations. The mean bond length averages each kind of bond's median. The formation energy is from the elements' crystals and molecules, whose runs had their own cutoff and k-meshes, with no correction. ε∞ and the Born charges are plain r²SCAN's. The spectrum is VASP's r²SCAN+U, with a U of 3 eV on La's 4f shell, in Dudarev's form. It is of independent electrons on a 2×2×2 mesh, with the empty bands raised by HSE06's shift from r²SCAN+U's levels. Tauc's line is fitted where α is 30,000 to 200,000 per cm, and no gap is given where it ends well below the cells' lowest transitions. The index is at 633 nm, from ε∞ in a finite field, with that spectrum's dispersion.", "check_against_measurements": {"summary": "Against measurements on dense films and bulk glasses of oxides and oxynitrides, this method's mean error, and its root-mean-square error in a change, were: density 1% low and 5% (45 cases); Young's modulus 18% low and 21% (29 cases); index 1% high and 3% (34 cases); dielectric constant κ 3% low and 37% (76 cases); Tauc gap 13% low and 23% (31 cases, and 1 with no value). Over amorphous materials of all sorts, they were 1% high and 2% for 50 bond lengths, and 1% high and 13% for 53 coordination numbers. No formation energy or thermal conductivity was compared. Those cases had no U on La, so the Tauc gap and the index with it haven't been compared with measurements.", "properties": {"density": {"bar": "met", "least_change_taken_as_resolved": "12%"}, "Young's modulus": {"bar": "missed, with an error in a change of 21% (23% among films), against a bar of 11% and 64% for predicting no change", "least_change_taken_as_resolved": "26%"}, "refractive index": {"bar": "missed, with an error in a change of 4.1% among films, against a bar of 3.5% and 19% for predicting no change", "least_change_taken_as_resolved": "7%"}, "dielectric constant κ": {"bar": "missed, with an error in a change of 37% (45% among films), against a bar of 15% and 90% for predicting no change", "least_change_taken_as_resolved": "57%"}, "Tauc gap": {"bar": "missed, with an error in a change of 23%, against a bar of 9% and 39% for predicting no change", "least_change_taken_as_resolved": "26%"}, "mean bond length": {"bar": "missed, with an error in a change of 2.7% among films, against a bar of 2% and 22% for predicting no change", "least_change_taken_as_resolved": "4%"}, "mean coordination number": {"bar": "missed, with an error in a change of 13% (15% among films), against a bar of 10% and 69% for predicting no change", "least_change_taken_as_resolved": "17%"}}}, "atoms_in_the_cell": {"Al": 11, "La": 5, "N": 16, "O": 46, "Si": 23}, "density_g_per_cm3": 3.295, "youngs_modulus_gpa": 102.06, "mean_coordination": 4.487, "mean_bond_length_angstrom": 1.886, "formation_energy_ev_per_atom": -2.596, "static_dielectric_constant": 8.967, "refractive_index": 1.735, "tauc_gap_ev": 5.283, "bulk_modulus_gpa": 81.87, "shear_modulus_gpa": 39.49, "electronic_dielectric_constant": 2.954, "hse06_gap_between_levels_at_gamma_ev": 5.131, "failures": [], "structure_from_the_learned_potential": {"cubic_cell_side_angstrom": 10.945, "positions_angstrom": {"Al": [[4.015, 6.093, 9.425], [1.355, 5.413, 9.667], [7.56, 8.712, 10.008], [2.872, 6.74, 1.529], [4.564, 9.347, 9.69], [8.636, 6.678, 1.489], [7.413, 0.933, 3.516], [7.21, 4.408, 5.308], [3.917, 1.022, 10.378], [7.76, 3.283, 8.421], [5.346, 10.113, 1.153]], "La": [[9.535, 1.158, 0.86], [1.019, 0.17, 8.47], [1.626, 6.517, 5.212], [10.272, 9.687, 5.022], [5.481, 7.558, 6.716]], "N": [[2.487, 6.524, 10.638], [3.77, 3.246, 6.965], [1.933, 8.441, 1.6], [7.725, 7.978, 2.503], [3.88, 10.701, 4.452], [3.791, 7.963, 8.791], [7.463, 2.276, 2.288], [6.266, 4.521, 3.718], [3.879, 5.257, 4.975], [7.419, 10.127, 8.783], [7.704, 1.607, 9.142], [3.621, 10.195, 0.143], [1.008, 3.044, 7.791], [7.472, 4.666, 9.587], [5.815, 0.851, 0.156], [5.903, 3.641, 0.98]], "O": [[0.59, 8.259, 3.934], [7.946, 5.869, 5.971], [6.45, 9.276, 4.722], [2.958, 2.021, 0.569], [10.63, 2.173, 5.72], [10.571, 5.009, 6.167], [10.076, 7.54, 6.034], [7.04, 7.411, 8.666], [10.58, 1.73, 9.719], [1.101, 0.068, 0.608], [1.677, 3.889, 5.354], [3.694, 2.536, 4.322], [4.896, 1.215, 2.421], [1.468, 9.115, 9.896], [8.245, 1.16, 6.679], [8.58, 9.632, 0.324], [2.795, 4.455, 9.161], [4.931, 0.08, 8.994], [4.852, 5.578, 7.866], [2.873, 1.66, 9.01], [10.277, 7.199, 1.722], [5.11, 8.963, 2.444], [5.951, 9.019, 10.746], [9.431, 3.379, 7.943], [4.259, 6.018, 2.289], [4.74, 9.969, 6.541], [5.237, 5.791, 10.564], [8.993, 0.783, 4.299], [6.281, 0.918, 4.847], [5.278, 3.377, 9.231], [1.592, 6.257, 2.758], [0.325, 2.298, 1.548], [5.677, 7.033, 4.213], [9.283, 6.173, 8.229], [1.769, 10.31, 6.322], [2.205, 0.97, 2.831], [6.568, 3.721, 6.95], [8.211, 5.026, 1.799], [9.91, 10.623, 7.772], [3.21, 8.169, 5.626], [8.356, 7.066, 10.661], [7.211, 10.573, 2.303], [9.761, 10.002, 2.612], [8.407, 3.244, 4.99], [1.277, 6.758, 8.43], [0.019, 4.389, 9.962]], "Si": [[10.657, 3.162, 8.975], [4.933, 5.617, 3.694], [1.684, 1.484, 1.374], [2.191, 7.722, 9.383], [6.261, 8.291, 3.333], [3.335, 3.722, 5.345], [0.37, 3.535, 6.279], [2.051, 9.659, 0.502], [6.0, 4.4, 10.42], [3.177, 9.782, 5.736], [5.453, 10.541, 5.131], [7.067, 4.011, 2.287], [9.421, 6.189, 6.608], [2.653, 3.081, 8.264], [8.411, 9.443, 1.945], [6.485, 0.459, 9.523], [8.457, 0.356, 8.102], [3.652, 1.146, 3.512], [5.123, 3.985, 7.69], [5.99, 1.996, 1.389], [9.046, 1.893, 5.483], [8.019, 6.226, 9.265], [0.693, 7.628, 2.428]]}}, "structure_relaxed_by_dft": {"cubic_cell_side_angstrom": 10.939, "positions_angstrom": {"Al": [[4.026, 6.091, 9.424], [1.37, 5.404, 9.66], [7.555, 8.714, 9.998], [2.853, 6.725, 1.522], [4.575, 9.346, 9.663], [8.626, 6.677, 1.489], [7.403, 0.924, 3.523], [7.207, 4.407, 5.299], [3.92, 1.023, 10.363], [7.758, 3.284, 8.407], [5.337, 10.118, 1.153]], "La": [[9.509, 1.167, 0.878], [1.0, 0.161, 8.509], [1.614, 6.507, 5.203], [10.267, 9.684, 5.03], [5.47, 7.517, 6.683]], "N": [[2.495, 6.526, 10.616], [3.771, 3.229, 6.963], [1.928, 8.435, 1.592], [7.711, 7.979, 2.494], [3.874, 10.696, 4.477], [3.805, 7.955, 8.773], [7.449, 2.276, 2.3], [6.247, 4.512, 3.718], [3.889, 5.258, 4.991], [7.428, 10.127, 8.778], [7.709, 1.614, 9.139], [3.617, 10.188, 0.124], [1.007, 3.061, 7.796], [7.477, 4.659, 9.589], [5.821, 0.852, 0.16], [5.894, 3.632, 0.982]], "O": [[0.596, 8.256, 3.936], [7.937, 5.871, 5.973], [6.45, 9.269, 4.722], [2.964, 2.021, 0.566], [10.629, 2.189, 5.699], [10.56, 5.018, 6.163], [10.065, 7.552, 6.044], [7.03, 7.406, 8.649], [10.562, 1.736, 9.722], [1.104, 0.071, 0.58], [1.682, 3.9, 5.366], [3.682, 2.537, 4.308], [4.893, 1.177, 2.422], [1.466, 9.09, 9.879], [8.241, 1.197, 6.679], [8.581, 9.636, 0.316], [2.81, 4.435, 9.173], [4.943, 0.094, 8.986], [4.854, 5.562, 7.866], [2.864, 1.647, 9.004], [10.258, 7.216, 1.72], [5.095, 8.975, 2.447], [5.952, 9.03, 10.74], [9.43, 3.394, 7.933], [4.245, 6.009, 2.284], [4.75, 9.939, 6.556], [5.255, 5.795, 10.555], [8.98, 0.772, 4.305], [6.276, 0.917, 4.862], [5.289, 3.361, 9.229], [1.572, 6.247, 2.744], [0.323, 2.296, 1.552], [5.671, 7.031, 4.198], [9.282, 6.181, 8.234], [1.783, 10.293, 6.375], [2.206, 0.949, 2.817], [6.572, 3.716, 6.945], [8.19, 5.028, 1.8], [9.906, 10.634, 7.734], [3.205, 8.155, 5.639], [8.332, 7.071, 10.661], [7.209, 10.574, 2.295], [9.757, 10.0, 2.611], [8.402, 3.247, 4.956], [1.313, 6.724, 8.384], [0.022, 4.396, 9.968]], "Si": [[10.649, 3.172, 8.975], [4.922, 5.612, 3.69], [1.683, 1.483, 1.366], [2.205, 7.708, 9.35], [6.252, 8.294, 3.325], [3.34, 3.718, 5.348], [0.369, 3.544, 6.282], [2.052, 9.646, 0.489], [6.003, 4.393, 10.419], [3.183, 9.769, 5.76], [5.45, 10.532, 5.147], [7.051, 4.007, 2.291], [9.413, 6.195, 6.612], [2.654, 3.072, 8.262], [8.407, 9.44, 1.937], [6.494, 0.467, 9.523], [8.45, 0.365, 8.088], [3.646, 1.132, 3.517], [5.122, 3.968, 7.688], [5.979, 1.989, 1.397], [9.044, 1.904, 5.47], [8.008, 6.224, 9.265], [0.688, 7.634, 2.423]]}}, "run_times": ["melt and quench on the learned potential PET-MAD-S 1.6 (with VASP's single points, to correct its pressure), 6 runs (98 to 101 atoms): 2,557 to 7,347 s each on 4 vCPUs (AMD EPYC, Intel Xeon).", "r²SCAN+rVV10 relaxation in VASP, 6 runs (98 to 101 atoms): 185 to 1,654 s each on 16 vCPUs (AMD EPYC, Intel Xeon).", "r²SCAN response to a field in VASP, 4 runs (101 atoms): 1,493 to 2,316 s each on 16 vCPUs (AMD EPYC, Intel Xeon).", "r²SCAN+rVV10 force constants in VASP, 4 runs (101 atoms): 493 to 870 s each on 16 vCPUs (AMD EPYC, Intel Xeon).", "r²SCAN+rVV10 elastic constants in VASP, 6 runs (98 to 101 atoms): 911 to 1,244 s each on 16 vCPUs (AMD EPYC, Intel Xeon).", "HSE06 levels in VASP, 4 runs (101 atoms): 157 to 272 s each on 16 vCPUs (AMD EPYC).", "r²SCAN+U levels in VASP, 4 runs (101 atoms): 112 to 174 s each on 4 vCPUs (AMD EPYC, Intel Xeon).", "r²SCAN+U optical spectrum in VASP, 4 runs (101 atoms): 401 to 909 s each on 16 vCPUs (AMD EPYC, Intel Xeon)."]}